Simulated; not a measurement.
{"formula": "Na2MoS4", "space_group": "P2_1/m", "property": "Bader charges", "method": {"name": "r²SCAN+rVV10, with Bader's analysis of the density", "program": "our DFT code", "known_error": "In our tests on over 100 crystals, our DFT code's and VASP's mean charges of an element differed by 0.01 e in the median, and by about 0.3 e at most, in perchlorates, where our DFT code's match a calculation with all the electrons."}, "notes": ["A Bader charge is not an oxidation state: in a salt it's usually smaller, and in an alloy it also counts how the atoms share the space.", "Our own script averages the atoms' charges, and gives any maximum of the density on a bond between two like atoms of a non-metal or metalloid to those atoms.", "The remaining notes are on the crystal's structure and ground state.", "The gap in r²SCAN+rVV10 is typically 20 to 30% too narrow, by our tests."], "values": {"mean_charges_e": {"Na": 0.88, "Mo": 1.62, "S": -0.84}, "mean_basin_volumes_Å3": {"Na": 9.7, "Mo": 14.2, "S": 33.1}}, "structure": {"cell": {"a": 6.518, "b": 6.845, "c": 7.789, "beta": 107.31}, "sites": [["Na", "2e", 0.2192, 0.25, 0.0495], ["Na", "2e", 0.2531, 0.25, 0.5646], ["Mo", "2e", 0.7747, 0.25, 0.1972], ["S", "2e", 0.5703, 0.25, 0.3749], ["S", "2e", 0.5916, 0.25, 0.9138], ["S", "4f", 0.0078, 0.4972, 0.745]], "relaxed_in": "r²SCAN+rVV10", "starting_structure": "a calculated one from the Alexandria database"}, "ground_state": {"method": "r²SCAN+rVV10", "program": "our DFT code", "energy_above_hull_meV_per_atom": 61, "magnetic_order": "none"}, "run_times": {"this_property": ["Our DFT code, r²SCAN+rVV10 single point with Bader charges (14 atoms, 120 k-points): 17 s on 16 vCPUs (Intel Xeon)."]}}